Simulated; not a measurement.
{"formula": "Hf2IrGa", "space_group": "P2_1/m", "property": "orbital make-up of the electronic states", "method": {"name": "r²SCAN, with Löwdin's projections of the states", "program": "our DFT code", "known_error": "In our tests on 61 crystals, our DFT code and VASP agreed within 0.05 eV on a centre and 1 point on a share nine times in ten, but another choice of orbitals often changes a share by 10 to 60% of itself, and typically moves a centre by 0.1 eV, or by 0.3 for an early metal's d and 0.7 for a metal's p."}, "notes": ["Our DFT code projects the states on free atoms' orbitals, made orthogonal by Löwdin's method, and our own script averages over energy, so counts and shares are approximate.", "A shell's centre is the mean energy of the middle 80% of its filled states, over all its element's atoms, and its marks are the means around their 10% and 90% points. Its count includes its share of the bonds, so a formally empty shell has one too.", "Energies are from the Fermi level, and states are counted down to −12 eV, or −17 for Hf 5d, Ga 4s and Ga 4p. A shell may have gaps between its marks, so its centre is a mean and needn't be a level. Weight in a distant band can pull a mark far out, and the centre too.", "Densities of states are of both spins, and are converged to about 5%, except beside narrow peaks and in dips. Those at the Fermi level are averaged over about 0.1 eV, so beside a steep edge they take in its tail.", "The rest of the states lies in shells that aren't named, such as most elements' outer s, or in no orbital, as between the atoms. Most metals' empty p shells aren't projected on, so their neighbours' counts and shares take in part of that weight.", "These states are calculated without spin–orbit coupling, which would split Hf 5d and Ir 5d."], "values": {"filled_shells": {"Hf 5d": {"electrons_per_atom": 2.9, "centre_eV": -2.68, "lower_mark_eV": -5.7, "upper_mark_eV": -0.5}, "Ir 5d": {"electrons_per_atom": 7.8, "centre_eV": -3.5, "lower_mark_eV": -4.7, "upper_mark_eV": -2.0}, "Ga 4s": {"electrons_per_atom": 1.2, "centre_eV": -6.95, "lower_mark_eV": -8.8, "upper_mark_eV": -2.2}, "Ga 4p": {"electrons_per_atom": 2.6, "centre_eV": -2.9, "lower_mark_eV": -5.9, "upper_mark_eV": -0.6}}, "states_at_the_fermi_level_per_eV_per_atom": 0.37, "mean_states_per_eV_per_atom_in_ranges_from_the_fermi_level": {"−1.5 to 0 eV": 0.62, "−0.3 to 0 eV": 0.41, "0 to 0.3 eV": 0.48, "0 to 1.5 eV": 0.61}, "shares_at_the_fermi_level_percent": {"Hf 5d": 64, "Ir 5d": 13, "Ga 4p": 12, "Ga 4s": 1, "the rest": 11}, "states_at_the_fermi_level_per_eV_per_atom_of_its_element": {"Hf 5d": 0.47, "Ir 5d": 0.19, "Ga 4s": 0.012, "Ga 4p": 0.17}}, "structure": {"cell": {"a": 5.433, "b": 4.225, "c": 6.901, "beta": 110.45}, "sites": [["Hf", "2e", 0.1936, 0.25, 0.4349], ["Hf", "2e", 0.2348, 0.25, 0.9165], ["Ir", "2e", 0.6524, 0.25, 0.2936], ["Ga", "2e", 0.6828, 0.25, 0.7838]], "relaxed_in": "r²SCAN", "starting_structure": "a calculated one from the Alexandria database"}, "ground_state": {"method": "r²SCAN", "program": "our DFT code", "energy_above_hull_meV_per_atom": 4, "magnetic_order": "none"}, "notes_on_the_results": {"notes": ["Within 1.5 eV of the Fermi level the density of states, per eV and atom and averaged over about 0.1 eV, is highest (0.88) at the lower end of that range. Within 1.5 eV of the Fermi level it is lowest (0.34) at −0.05 eV."]}, "run_times": {"this_property": ["Our DFT code, r²SCAN single point with density of states (8 atoms, 378 k-points, 2,080-point k-mesh for the density of states): 48 s on 16 vCPUs (AMD EPYC)."]}}